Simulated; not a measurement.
{"formula": "Sr2ZnSi", "space_group": "Amm2", "property": "electric field gradients and quadrupole couplings", "method": {"name": "r²SCAN", "program": "dft", "known_error": "In our tests on 74 crystals, none a known magnet or with a U, 83 quadrupole couplings lay typically 10% from the measured ones, but small ones can be far off, and in four salts with nearly degenerate d orbitals Fe's Mössbauer splittings were mostly 1.6 to 3 times too large."}, "notes": ["The gradients are for atoms at rest. Vzz is the tensor's principal value of largest size. A coupling is the size of eQVzz/h, for the isotope's tabulated quadrupole moment Q (Stone, IAEA, INDC(NDS)-0833, 2021). A site's number counts its element's sites in the structure's order.", "The gradients are those of the magnetic state, whose order, uneven filling of the orbitals or slight distortion can give a site a gradient or an asymmetry that the structure's symmetry forbids. Where it makes a site's atoms differ, the largest is given. An NQR line leaves out the hyperfine field of that order, which would split it."], "caution": "Some of these results are doubtful; see the notes after them.", "structure": {"cell": {"a": 4.333, "b": 4.674, "c": 11.742}, "sites": [["Sr", "2a", 0, 0, 0], ["Sr", "2b", 0.5, 0, 0.2812], ["Zn", "2a", 0, 0, 0.6894], ["Si", "2b", 0.5, 0, 0.5775]], "relaxed_in": "r²SCAN", "starting_structure": "a calculated one from the Alexandria database"}, "values": {"sites": {"Sr1": {"Vzz_1e21_V_per_m2": 3.63, "asymmetry": 0.44, "isotope": "87Sr", "quadrupole_coupling_size_MHz": 26.7, "highest_NQR_line_MHz": 4.39}, "Sr2": {"Vzz_1e21_V_per_m2": -2.16, "asymmetry": 0.04, "isotope": "87Sr", "quadrupole_coupling_size_MHz": 15.9, "highest_NQR_line_MHz": 2.65}, "Zn": {"Vzz_1e21_V_per_m2": 7.55, "asymmetry": 0.59, "Vzz_axis": "along b", "isotope": "67Zn", "quadrupole_coupling_size_MHz": 22.3, "highest_NQR_line_MHz": 6.31}, "Si": {"Vzz_1e21_V_per_m2": 1.75, "asymmetry": 0.96}}}, "ground_state": {"method": "r²SCAN", "program": "dft", "energy_above_hull_meV_per_atom": 46, "magnetic_order": "ferromagnetic", "kind_of_order_is_decided_in_this_method": false}, "notes_on_the_results": {"notes": ["At Sr1, Sr2 and Si, a coarser mesh of k-points may change the gradient by up to a quarter, or by 0.04 × 10²¹ V/m² where it is small.", "Where the asymmetry is near 1, Vzz's sign and axis say little.", "The remaining notes are on the crystal's structure and ground state.", "Another structure of this formula, one from Alexandria in space group P2_1/m, lies 17 meV per atom below the crystal.", "The magnetic order is undecided, since no order with opposed spins was tried. DFT often gives a metal weak moments that the real one lacks, so this one's may not be real."]}, "run_times": {"this_property": ["r²SCAN single point with electric field gradients, 2 runs (4 atoms, spin-polarised): 86 s (3,456 k-points) and 1.9 min (8,640 k-points) on 16 vCPUs."]}}